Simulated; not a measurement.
{"formula": "Cr2SiO4", "space_group": "Fddd", "property": "relaxed structure and ground state", "method": {"name": "revPBE+D3", "program": "dft", "in_general": "The crystal is relaxed with density functional theory in a plane-wave PAW code, using revPBE+D3, with spin. That is revPBE, a GGA functional, with the D3(BJ) correction for dispersion forces. DFT starts from a learned potential's guess (PET-MAD or PET-OMat) where that lies near the starting structure, and from the starting structure too where the guess goes far. A few collinear magnetic orders are tried wherever a moment survives, and the relaxation keeps the starting symmetry unless such an order lowers it. All this is at 0 K, for perfectly ordered crystals, without zero-point energy, spin–orbit coupling or a Hubbard U."}, "caution": "Some of these results are doubtful; see the notes after them.", "values": {"volume_Å3_per_atom": 10.66, "density_g_per_cm3": 4.36, "formation_energy_eV_per_atom": -2.002, "band_gap_eV": 1.74, "least_direct_gap_eV": 1.78, "magnetic_order": "antiferromagnetic", "net_spin_moment_μB_per_formula_unit": 0.0, "largest_atomic_spin_moment_μB": 2.69}, "structure": {"origin_choice": 2, "cell": {"a": 5.706, "b": 9.424, "c": 11.105}, "sites": [["Cr", "16f", 0.125, 0.4941, 0.125], ["Si", "8a", 0.125, 0.125, 0.125], ["O", "32h", 0.0436, 0.2665, 0.4512]], "relaxed_in": "revPBE+D3", "starting_structure": "a measured one from the Crystallography Open Database", "before_relaxation": {"space_group": "Fddd", "origin_choice": 2, "cell": {"a": 5.701, "b": 9.585, "c": 11.165}, "sites": [["Cr", "16f", 0.125, 0.4815, 0.125], ["Si", "8a", 0.125, 0.125, 0.125], ["O", "32h", 0.0434, 0.2696, 0.4516]]}}, "measured": ["Measured at an unlisted temperature: a = 5.701 Å, b = 9.585 Å and c = 11.165 Å (Miletich et al., Physics and Chemistry of Minerals, 1999; COD 9006641). The relaxed volume is 2.1% smaller. In the measured cell, the relaxed fractional coordinates put every atom within 0.13 Å of its measured place."], "notes_on_the_results": {"notes": ["Relaxed Cr₂SiO₄: space group Fddd, 14 atoms in the primitive cell, 10.66 Å³ per atom, 4.36 g/cm³", "Neighbours: Cr has 6 O (2 at 1.99, 2 at 2.08 and 2 at 2.77 Å) and 1 Cr at 2.47 Å [CrO₄ square, angles 80 to 101°; 2 more O at 3.06 Å]. Si has 4 O at 1.64 Å [SiO₄ tetrahedron, angles 103 to 118°]. O has 1 Si at 1.64 Å and 3 Cr (1 at 1.99, 1 at 2.08 and 1 at 2.77 Å). The shortest Cr–Si distance is 3.11 Å and Si–Si 3.91 Å.", "Formation energy: −2.002 eV per atom, from antiferromagnetic bcc Cr (space group Im-3m), Si (space group Fd-3m) and O₂ molecules.", "D3's coefficients for Cr aren't steady in this crystal. As its lengths go from 85% to 102%, their change moves D3's energy by 240 meV per atom, by the program s-dftd3. In our tests of HSE06+D3, crystals in which it moved by over 8 meV per atom typically came out 2% larger in volume than in r²SCAN+rVV10, and others 3% smaller. So this cell and its energy may be false.", "Magnetism: antiferromagnetic, with no net moment. Spins are opposed in all of the Cr–Cr pairs at 2.47 Å and in all at 3.12 Å. The spins form alternating (011) layers, 1.7 to 1.9 Å apart. The moments within atomic spheres, whose radii are about 0.4 of each atom's shortest bond and so grow with it, are Cr ±2.69 μB.", "This is the lowest state found from 19 collinear starts. On one structure close to the final one, rougher runs with fewer k-points give the states these energies in meV per Cr, by the share of Cr–Cr pairs that are opposed: this order (all at 2.47 Å, all at 3.12 Å and all at 3.63 Å), −407; all at 2.47 Å, half at 3.12 Å and all at 3.63 Å, −401; all at 2.47 Å, 3/4 at 3.12 Å and half at 3.63 Å, −400; all at 2.47 Å, none at 3.12 Å and all at 3.63 Å, −393; parallel, 0. With each relaxed and with the full k-points, this state lies 313 meV per Cr below parallel spins. The list leaves out further states, from −392 up.", "Band gap (revPBE+D3): 1.74 eV, indirect, from Γ to the zone-boundary point k = (0.5, 0.5, 0.5). The least direct gap is 1.78 eV, at Γ. Here k is in the reciprocal axes of the conventional cell."], "on_the_method": {"caveats": ["D3's coefficients for Cr aren't steady in this crystal. As its lengths go from 85% to 102%, their change moves D3's energy by 240 meV per atom, by the program s-dftd3. In our tests of HSE06+D3, crystals in which it moved by over 8 meV per atom typically came out 2% larger in volume than in r²SCAN+rVV10, and others 3% smaller. So this cell and its energy may be false.", "D3's coefficients change steeply with this crystal's size, which may have given it a false cell, energy, modulus or magnetic order."]}}, "run_times": {"this_calculation": ["revPBE+D3 single point, 22 runs (spin-polarised): from 5 s (14 atoms, 128 k-points, light settings) to 59 s (14 atoms, 256 k-points) on 4 vCPUs, summing to 4.8 min.", "revPBE+D3 single point, 5 runs (28 atoms, spin-polarised, light settings): from 5 s (60 k-points) to 10 s (64 k-points) on 16 vCPUs, summing to 34 s.", "revPBE+D3 relaxation, 2 runs (spin-polarised): 7 s (14 atoms, 5×5×5 k-mesh, 7 steps) and 15 s (28 atoms, 32 k-points, 11 steps) on 16 vCPUs.", "revPBE+D3 relaxation (14 atoms, 63 k-points, spin-polarised, 10 steps): 22 s on 4 vCPUs (AMD EPYC).", "revPBE+D3 single point with band energies (14 atoms, 256 k-points, bands at 71 k-points, spin-polarised): 14 s on 16 vCPUs (Intel Xeon).", "revPBE+D3 single point with band energies (14 atoms, 256 k-points, bands at 22 k-points, spin-polarised): 47 s on 4 vCPUs (Intel Xeon).", "s-dftd3, D3 dispersion energies at several volumes (14 atoms): 1 s on 4 vCPUs (Intel Xeon).", "Together these used 42 vCPU-minutes."]}}